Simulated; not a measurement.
{"material": "monolayer PtTe₂ on NbS₂", "family": "contacts to monolayer semiconductors", "design": {"channel": "1T-PtTe2", "contact": "NbS2", "face": null}, "system": "monolayer PtTe₂ on NbS₂", "channel": "PtTe₂", "contact": "NbS₂", "contact_structure": "2H", "contact_face": "(0001)", "method": "One unstrained sheet on a slab of the contact, relaxed in r²SCAN+rVV10 by our DFT code, with 0.1 eV of Gaussian smearing, from a structure that the learned potential PET-MAD had chosen and relaxed. The free sheet's HSE06 band edges, with spin–orbit shifts from r²SCAN in VASP, are placed by the electrostatic potential at the sheet's innermost atoms. The values are the cells' weighted mean.", "check_against_measurements": {"summary": "Against published spectra of 18 monolayers on clean conductors (such as those of Bruix et al.), hole barriers were 0.20 eV off (root mean square, and 0.64 at worst), and the change from one channel to another 0.13 eV off, while three monolayer transistors' electron barriers (Xing et al. and Liu et al.) were 0.16 to 0.63 eV under the calculated ones. The change from one contact to another is much less sure: in those spectra it was 0.23 eV off, no better than predicting no change (0.20), and in devices, mostly of thicker flakes that were calculated as one sheet, it was 0.34 eV off against 0.42, a gain that rests on one laboratory's series, with only 5 of 14 large calculated changes measured at half their size or more. One more measured contact gave no result, as its relaxation didn't settle. A later comparison, with one spectrum each of MoSSe, WSSe, PtTe₂, phosphorene, arsenene and PbI₂ (such as that of Sakano et al.), was worse: their hole barriers were 0.38 eV off (0.73 for phosphorene), and a change of channel 0.41 eV, against 0.73 for predicting none. Beyond those, only the dichalcogenides of Mo and W, PtSe₂, InSe and GaSe were compared. The other properties, the metallic compounds and most of the other contacts weren't.", "properties": {"electron barrier": {"bar": "missed, with an error of 0.23 eV in a change of contact in spectra, against 0.20 for predicting no change, though it met the bar in devices and, over all the spectra, for a change of channel", "least_change_taken_as_resolved": "0.45 eV"}, "hole barrier": {"bar": "missed, with an error of 0.23 eV in a change of contact in spectra, against 0.20 for predicting no change, though it met the bar in devices and, over all the spectra, for a change of channel", "least_change_taken_as_resolved": "0.45 eV"}}, "failed": {"a barrier's change between two contacts, against spectra": "an error in a change of 0.23 eV, against a bar of 0.40 and 0.20 for predicting no change, though it beat that against devices"}}, "limits": "This is an ideal, clean and static contact to an undoped sheet, unlike a metal that is evaporated straight onto one. The free sheet's edges are moved rigidly, which leaves out the contact's screening of the gap and the mixing of their states. Barriers read from transistors can be far lower. Only pure Fe, Co and Ni have spin, and no charge density wave is looked for, though a contact's free top layer can relax into one. The sheet can shift one thin slab's work function by up to about 0.3 eV.", "caution": "Some of these results are doubtful; see the notes after them.", "definitions": "The electron barrier is the sheet's conduction edge less the Fermi level, and the hole barrier the Fermi level less its valence edge. The spacing is between the two facing planes of atoms. The work of separation parts the two without letting either relax.", "free_sheet": {"structure": "1T", "lattice_A": [3.959, 3.959], "ionisation_energy_eV": 4.578, "electron_affinity_eV": 3.926}, "values": {"electron_barrier_eV": 0.999, "hole_barrier_eV": -0.348, "work_function_of_slab_underside_eV": 6.283, "vacuum_level_change_on_adding_sheet_eV": -1.432, "rigid_work_of_separation_J_per_m2": 0.406, "spacing_between_outer_planes_A": 3.079}, "cells": [{"contact_thickness": "2 layers", "contact_strains": [0.0268, 0.0268], "area_A2": 40.71, "weight": 0.335, "values": {"electron_barrier_eV": 0.955, "hole_barrier_eV": -0.304, "work_function_of_slab_underside_eV": 6.304, "vacuum_level_change_on_adding_sheet_eV": -1.515, "rigid_work_of_separation_J_per_m2": 0.403, "spacing_between_outer_planes_A": 3.029}, "largest_force_eV_per_A": 0.027, "structure_from_learned_potential": {"cell_A": [[0.0, 6.856, 0.0], [-5.938, -3.428, 0.0], [0.0, 0.0, 28.898]], "symbols": ["Te", "Pt", "Te", "Te", "Pt", "Te", "Te", "Pt", "Te", "S", "S", "S", "S", "Nb", "Nb", "Nb", "Nb", "S", "S", "S", "S", "S", "S", "S", "S", "Nb", "Nb", "Nb", "Nb", "S", "S", "S", "S"], "positions_A": [[-8.304, 1.671, 21.885], [-8.302, 3.955, 20.46], [-6.323, 2.794, 19.054], [-4.337, 1.672, 21.896], [-4.34, 3.955, 20.453], [-2.347, 2.821, 19.033], [-6.32, 5.086, 21.898], [-6.319, 7.377, 20.48], [-4.349, 6.245, 19.032], [0.002, 3.431, 16.116], [-2.974, 1.698, 16.099], [0.012, 0.01, 16.078], [-2.957, -1.717, 16.119], [-0.987, 1.727, 14.565], [-3.959, -0.009, 14.562], [-0.989, 5.13, 14.565], [-3.941, 3.431, 14.565], [0.004, 3.427, 13.045], [-2.966, 1.713, 13.047], [0.002, -0.003, 13.049], [-2.965, -1.714, 13.046], [-4.948, -1.714, 10.061], [-1.979, 0.0, 10.061], [-4.948, 1.714, 10.061], [-1.979, 3.428, 10.061], [-0.99, 1.714, 8.542], [-3.959, 0.0, 8.542], [-0.99, 5.142, 8.542], [-3.959, 3.428, 8.542], [-4.948, -1.714, 7.0], [-1.979, 0.0, 7.0], [-4.948, 1.714, 7.0], [-1.979, 3.428, 7.0]]}, "structure_after_dft": {"cell_A": [[0.0, 6.856, 0.0], [-5.938, -3.428, 0.0], [0.0, 0.0, 28.898]], "symbols": ["Te", "Pt", "Te", "Te", "Pt", "Te", "Te", "Pt", "Te", "S", "S", "S", "S", "Nb", "Nb", "Nb", "Nb", "S", "S", "S", "S", "S", "S", "S", "S", "Nb", "Nb", "Nb", "Nb", "S", "S", "S", "S"], "positions_A": [[-8.189, 1.626, 21.861], [-8.166, 3.901, 20.441], [-6.192, 2.716, 19.082], [-4.182, 1.63, 21.868], [-4.206, 3.9, 20.43], [-2.195, 2.773, 19.069], [-6.183, 5.009, 21.874], [-6.182, 7.321, 20.51], [-4.229, 6.205, 19.066], [-0.045, 3.463, 16.109], [-3.013, 1.716, 16.026], [-0.042, 0.051, 15.998], [-2.991, -1.681, 16.039], [-1.003, 1.818, 14.51], [-4.074, 0.02, 14.508], [-0.991, 5.104, 14.51], [-3.981, 3.454, 14.507], [-0.04, 3.458, 12.944], [-3.004, 1.718, 13.011], [-0.053, 0.033, 13.015], [-2.999, -1.674, 13.017], [-4.948, -1.714, 10.124], [-1.979, 0.0, 10.124], [-4.948, 1.714, 10.124], [-1.979, 3.428, 10.124], [-0.99, 1.714, 8.603], [-3.959, 0.0, 8.603], [-0.99, 5.142, 8.603], [-3.959, 3.428, 8.603], [-4.948, -1.714, 7.075], [-1.979, 0.0, 7.075], [-4.948, 1.714, 7.075], [-1.979, 3.428, 7.075]]}}, {"contact_thickness": "2 layers", "contact_strains": [-0.0135, -0.0135], "area_A2": 122.14, "weight": 0.665, "values": {"electron_barrier_eV": 1.021, "hole_barrier_eV": -0.37, "work_function_of_slab_underside_eV": 6.272, "vacuum_level_change_on_adding_sheet_eV": -1.39, "rigid_work_of_separation_J_per_m2": 0.407, "spacing_between_outer_planes_A": 3.105}, "largest_force_eV_per_A": 0.018, "structure_from_learned_potential": {"cell_A": [[11.876, 0.0, 0.0], [-5.938, 10.285, 0.0], [0.0, 0.0, 29.26]], "symbols": ["Te", "Pt", "Te", "Te", "Pt", "Te", "Te", "Pt", "Te", "Te", "Pt", "Te", "Te", "Pt", "Te", "Te", "Pt", "Te", "Te", "Pt", "Te", "Te", "Pt", "Te", "Te", "Pt", "Te", "S", "S", "S", "S", "S", "S", "S", "S", "S", "S", "S", "S", "S", "Nb", "Nb", "Nb", "Nb", "Nb", "Nb", "Nb", "Nb", "Nb", "Nb", "Nb", "Nb", "Nb", "S", "S", "S", "S", "S", "S", "S", "S", "S", "S", "S", "S", "S", "S", "S", "S", "S", "S", "S", "S", "S", "S", "S", "S", "S", "S", "Nb", "Nb", "Nb", "Nb", "Nb", "Nb", "Nb", "Nb", "Nb", "Nb", "Nb", "Nb", "Nb", "S", "S", "S", "S", "S", "S", "S", "S", "S", "S", "S", "S", "S"], "positions_A": [[6.018, 10.144, 22.203], [6.0, 12.429, 20.79], [7.97, 11.294, 19.371], [4.009, 13.559, 22.215], [4.041, 15.858, 20.826], [6.006, 14.731, 19.388], [2.057, 17.014, 22.221], [2.07, 19.296, 20.8], [4.051, 18.132, 19.391], [9.989, 10.167, 22.216], [9.968, 12.432, 20.765], [11.942, 11.24, 19.382], [7.989, 13.557, 22.206], [7.99, 15.857, 20.814], [9.969, 14.744, 19.383], [6.019, 16.988, 22.26], [6.02, 19.267, 20.823], [7.991, 18.129, 19.385], [13.95, 10.128, 22.211], [13.933, 12.408, 20.773], [15.914, 11.258, 19.365], [11.954, 13.569, 22.181], [11.975, 15.862, 20.771], [13.976, 14.704, 19.38], [9.997, 16.979, 22.206], [9.987, 19.27, 20.786], [11.992, 18.156, 19.368], [-0.038, -0.012, 16.384], [3.192, 0.777, 16.324], [0.891, 3.138, 16.351], [-1.422, 5.532, 16.371], [-3.705, 7.897, 16.365], [6.366, 1.603, 16.283], [4.077, 3.92, 16.274], [1.787, 6.295, 16.356], [-0.48, 8.706, 16.362], [9.543, 2.392, 16.345], [7.237, 4.745, 16.298], [4.956, 7.089, 16.343], [2.697, 9.5, 16.361], [1.332, 1.293, 14.784], [4.53, 2.082, 14.714], [2.232, 4.468, 14.755], [-0.043, 6.843, 14.796], [-2.318, 9.2, 14.782], [7.744, 2.906, 14.732], [5.427, 5.274, 14.73], [3.14, 7.64, 14.784], [0.878, 10.005, 14.767], [-0.944, 3.69, 14.786], [-3.23, 6.062, 14.776], [6.347, 8.427, 14.796], [10.015, 0.523, 14.793], [-0.047, -0.019, 13.227], [3.14, 0.748, 13.194], [0.868, 3.135, 13.209], [-1.406, 5.527, 13.219], [-3.711, 7.898, 13.219], [6.37, 1.562, 13.17], [4.058, 3.943, 13.165], [1.772, 6.326, 13.212], [-0.502, 8.679, 13.215], [9.579, 2.36, 13.204], [7.274, 4.752, 13.178], [4.965, 7.134, 13.204], [2.705, 9.491, 13.216], [-0.457, 1.846, 10.142], [2.741, 2.637, 10.142], [0.457, 5.01, 10.142], [-1.827, 7.384, 10.142], [-4.111, 9.757, 10.142], [5.938, 3.428, 10.142], [3.654, 5.802, 10.142], [1.37, 8.175, 10.142], [5.024, 0.264, 10.142], [9.135, 4.219, 10.142], [6.851, 6.593, 10.142], [4.568, 8.966, 10.142], [8.222, 1.055, 10.142], [1.37, 1.319, 8.576], [4.568, 2.11, 8.576], [2.284, 4.483, 8.576], [0.0, 6.856, 8.576], [-2.284, 9.23, 8.576], [7.765, 2.901, 8.576], [5.481, 5.274, 8.576], [3.197, 7.648, 8.576], [0.914, 10.021, 8.576], [-0.914, 3.692, 8.576], [-3.197, 6.065, 8.576], [6.395, 8.439, 8.576], [10.049, 0.527, 8.576], [-0.457, 1.846, 7.0], [2.741, 2.637, 7.0], [0.457, 5.01, 7.0], [-1.827, 7.384, 7.0], [-4.111, 9.757, 7.0], [5.938, 3.428, 7.0], [3.654, 5.802, 7.0], [1.37, 8.175, 7.0], [5.024, 0.264, 7.0], [9.135, 4.219, 7.0], [6.851, 6.593, 7.0], [4.568, 8.966, 7.0], [8.222, 1.055, 7.0]]}, "structure_after_dft": {"cell_A": [[11.876, 0.0, 0.0], [-5.938, 10.285, 0.0], [0.0, 0.0, 29.26]], "symbols": ["Te", "Pt", "Te", "Te", "Pt", "Te", "Te", "Pt", "Te", "Te", "Pt", "Te", "Te", "Pt", "Te", "Te", "Pt", "Te", "Te", "Pt", "Te", "Te", "Pt", "Te", "Te", "Pt", "Te", "S", "S", "S", "S", "S", "S", "S", "S", "S", "S", "S", "S", "S", "Nb", "Nb", "Nb", "Nb", "Nb", "Nb", "Nb", "Nb", "Nb", "Nb", "Nb", "Nb", "Nb", "S", "S", "S", "S", "S", "S", "S", "S", "S", "S", "S", "S", "S", "S", "S", "S", "S", "S", "S", "S", "S", "S", "S", "S", "S", "S", "Nb", "Nb", "Nb", "Nb", "Nb", "Nb", "Nb", "Nb", "Nb", "Nb", "Nb", "Nb", "Nb", "S", "S", "S", "S", "S", "S", "S", "S", "S", "S", "S", "S", "S"], "positions_A": [[6.012, 10.137, 22.16], [5.995, 12.422, 20.758], [7.966, 11.286, 19.358], [4.008, 13.55, 22.176], [4.036, 15.851, 20.798], [5.998, 14.723, 19.377], [2.049, 17.009, 22.179], [2.063, 19.287, 20.764], [4.045, 18.124, 19.38], [9.978, 10.154, 22.174], [9.961, 12.422, 20.74], [11.936, 11.237, 19.374], [7.981, 13.551, 22.165], [7.982, 15.85, 20.783], [9.961, 14.73, 19.378], [6.014, 16.982, 22.214], [6.013, 19.26, 20.793], [7.982, 18.124, 19.375], [13.945, 10.122, 22.171], [13.927, 12.401, 20.746], [15.907, 11.256, 19.352], [11.948, 13.56, 22.144], [11.966, 15.854, 20.746], [13.963, 14.7, 19.376], [9.986, 16.978, 22.167], [9.978, 19.264, 20.755], [11.977, 18.146, 19.356], [-0.018, -0.011, 16.302], [3.21, 0.776, 16.247], [0.91, 3.133, 16.28], [-1.404, 5.534, 16.311], [-3.693, 7.905, 16.293], [6.394, 1.606, 16.204], [4.093, 3.924, 16.185], [1.809, 6.3, 16.29], [-0.46, 8.71, 16.302], [9.567, 2.393, 16.27], [7.255, 4.756, 16.212], [4.975, 7.095, 16.254], [2.726, 9.507, 16.289], [1.354, 1.291, 14.701], [4.551, 2.075, 14.645], [2.225, 4.479, 14.682], [-0.031, 6.848, 14.734], [-2.286, 9.182, 14.709], [7.774, 2.92, 14.659], [5.442, 5.286, 14.648], [3.134, 7.648, 14.704], [0.9, 9.991, 14.695], [-0.916, 3.717, 14.714], [-3.191, 6.082, 14.702], [6.368, 8.432, 14.706], [10.039, 0.534, 14.71], [-0.024, -0.012, 13.144], [3.167, 0.748, 13.122], [0.89, 3.132, 13.135], [-1.381, 5.535, 13.143], [-3.692, 7.909, 13.14], [6.4, 1.57, 13.106], [4.072, 3.943, 13.099], [1.791, 6.332, 13.138], [-0.472, 8.687, 13.142], [9.607, 2.372, 13.132], [7.293, 4.765, 13.108], [4.976, 7.145, 13.125], [2.735, 9.506, 13.141], [-0.457, 1.846, 10.228], [2.741, 2.637, 10.228], [0.457, 5.01, 10.228], [-1.827, 7.384, 10.228], [-4.111, 9.757, 10.228], [5.938, 3.428, 10.228], [3.654, 5.802, 10.228], [1.37, 8.175, 10.228], [5.024, 0.264, 10.228], [9.135, 4.219, 10.228], [6.851, 6.593, 10.228], [4.568, 8.966, 10.228], [8.222, 1.055, 10.228], [1.37, 1.319, 8.667], [4.568, 2.11, 8.667], [2.284, 4.483, 8.667], [0.0, 6.856, 8.667], [-2.284, 9.23, 8.667], [7.765, 2.901, 8.667], [5.481, 5.274, 8.667], [3.197, 7.648, 8.667], [0.914, 10.021, 8.667], [-0.914, 3.692, 8.667], [-3.197, 6.065, 8.667], [6.395, 8.439, 8.667], [10.049, 0.527, 8.667], [-0.457, 1.846, 7.091], [2.741, 2.637, 7.091], [0.457, 5.01, 7.091], [-1.827, 7.384, 7.091], [-4.111, 9.757, 7.091], [5.938, 3.428, 7.091], [3.654, 5.802, 7.091], [1.37, 8.175, 7.091], [5.024, 0.264, 7.091], [9.135, 4.219, 7.091], [6.851, 6.593, 7.091], [4.568, 8.966, 7.091], [8.222, 1.055, 7.091]]}}], "notes_on_the_results": {"notes": ["in the first cell, the contact's top layer has distorted, by up to 0.08 Å, as in a charge density wave that fits this cell or by the sheet's pull, while the slab's bottom was held flat, so the barriers and the step in the vacuum level include any change that this makes in the contact", "in the second cell, the contact's top layer has distorted, by up to 0.08 Å, as in a charge density wave that fits this cell or by the sheet's pull, while the slab's bottom was held flat, so the barriers and the step in the vacuum level include any change that this makes in the contact", "in the slab's own method the sheet's valence edge lies at +0.02 eV from the Fermi level, so with 0.1 eV of smearing holes enter that band and hold the Fermi level there; the hole barrier uses HSE06's edge with its spin–orbit shift, which lies at +0.33 eV from that one", "a negative hole barrier means that there is none, and its size is overstated, by up to 0.33 eV, since in the slab's own method, which has no spin–orbit coupling, that band begins to fill so much later"]}, "run_times": ["starting structure from the learned potential PET-MAD, 2 runs (33 to 105 atoms): 15 to 32 s each on 16 vCPUs (AMD EPYC, Intel Xeon).", "r²SCAN+rVV10 relaxation in our DFT code (33 atoms): 235 s on 16 vCPUs (AMD EPYC).", "r²SCAN+rVV10 single point in our DFT code (33 atoms): 87 s on 16 vCPUs (AMD EPYC).", "r²SCAN+rVV10 single points on the whole and its two parts in our DFT code (33 atoms): 39 s on 16 vCPUs (AMD EPYC).", "r²SCAN+rVV10 relaxation in our DFT code (105 atoms): 262 s on 60 vCPUs (AMD EPYC).", "r²SCAN+rVV10 single point in our DFT code (105 atoms): 120 s on 60 vCPUs (AMD EPYC).", "r²SCAN+rVV10 single points on the whole and its two parts in our DFT code (105 atoms): 136 s on 60 vCPUs (AMD EPYC)."]}